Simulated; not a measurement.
{"formula": "HoBi2O4Cl", "space_group": "P4/mmm", "property": "effective masses", "method": {"name": "r²SCAN without spin–orbit coupling or phonons, as the bare bands' conductivity masses, averaged over each edge's carriers at 300 K", "program": "Our DFT code and BoltzTraP2 26.3.1", "known_error": "Without spin–orbit coupling, masses in compounds of Tl, Pb, Bi, Po or At can be far off, and in our tests on two lead chalcogenides were about four times the measured ones or more."}, "notes": ["A carrier's mass is the harmonic mean over directions.", "The distance to the next band is the least at one k-point, among the states within 0.1 eV of the edge.", "Spin–orbit coupling on its heavy atoms can change the masses markedly.", "Real 4f levels, which are left out, can lie within the gap, and then take the place of a band edge.", "The remaining notes are on the crystal's structure and ground state.", "Ho is calculated as trivalent, with its 4f electrons held in the core, so their moment and levels are left out. Its PAW file is pslibrary's, regenerated with an added f projector that was set by agreement with VASP.", "The gap in r²SCAN is typically 20 to 30% too narrow, by our tests.", "With spin–orbit coupling a gap in r²SCAN is usually too narrow, so it needn't be nearer the real one than the gap without.", "The ground state's values with spin–orbit coupling are our DFT code's without it, plus the changes that VASP finds in r²SCAN, since our DFT code can't add it with our PAW files that hold 4f electrons in the core."], "caution": "The crystal's structure or ground state is in some doubt; see the notes after the results.", "structure": {"cell": {"a": 3.848, "c": 8.965}, "sites": [["Ho", "1a", 0, 0, 0], ["Bi", "2h", 0.5, 0.5, 0.2766], ["O", "4i", 0, 0.5, 0.1523], ["Cl", "1b", 0, 0, 0.5]], "relaxed_in": "r²SCAN", "starting_structure": "a measured one from the Crystallography Open Database"}, "values": {"electron_mass_mₑ": 0.29, "electron_masses_by_direction_mₑ": {"in the ab plane": 0.25, "along c": 0.44}, "electron_density_of_states_mass_mₑ": 0.29, "effective_density_of_conduction_states_at_300_K_per_cm3": 4e+18, "conduction_bottom_at": "Γ", "distance_to_the_next_conduction_band_eV": 2.29, "hole_mass_mₑ": 1.1, "hole_masses_by_direction_mₑ": {"in the ab plane": 0.96, "along c": 1.3}, "hole_density_of_states_mass_mₑ": 2.0, "effective_density_of_valence_states_at_300_K_per_cm3": 7.1e+19, "valence_top_at": "R", "distance_to_the_next_valence_band_eV": 0.63}, "ground_state": {"method": "r²SCAN", "program": "our DFT code", "energy_above_hull_meV_per_atom": 0, "magnetic_order_without_4f_moments": "none"}, "notes_on_the_results": {"notes": ["The remaining notes are on the crystal's structure and ground state.", "The ground state's band edges weren't searched for again with spin–orbit coupling, so its gap with that may be too wide."]}, "run_times": {"this_property": ["Our DFT code, r²SCAN single point with band energies, 2 runs (8 atoms, 72 k-points): 9 s (bands at 50 k-points) and 9 s (bands at 54 k-points) on 4 vCPUs (AMD EPYC).", "Our DFT code, r²SCAN single point with band energies, 4 runs (8 atoms, 72 k-points): from 7 s (bands at 236 k-points) to 8 s (bands at 320 k-points) on 16 vCPUs (AMD EPYC), summing to 31 s.", "BoltzTraP2, band interpolation and Boltzmann transport (8 atoms, 3 bands, 549 irreducible k-points): 24 s on 4 vCPUs (Intel Xeon).", "Together these used 11 vCPU-minutes."]}}